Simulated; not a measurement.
{"formula": "Ba2Sr3Mg4", "space_group": "P-3m1", "property": "orbital make-up of the electronic states", "method": {"name": "r²SCAN, with Löwdin's projections of the states", "program": "our DFT code", "known_error": "In our tests on 61 crystals, our DFT code and VASP agreed within 0.05 eV on a centre and 1 point on a share nine times in ten, but another choice of orbitals often changes a share by 10 to 60% of itself, and typically moves a centre by 0.1 eV, or by 0.3 for an early metal's d and 0.7 for a metal's p."}, "notes": ["Our DFT code projects the states on free atoms' orbitals, made orthogonal by Löwdin's method, and our own script averages over energy, so counts and shares are approximate.", "A shell's centre is the mean energy of the middle 80% of its filled states, over all its element's atoms, and its marks are the means around their 10% and 90% points. Its count includes its share of the bonds, so a formally empty shell has one too.", "Energies are from the Fermi level, and states are counted down to −17 eV. A shell may have gaps between its marks, so its centre is a mean and needn't be a level. Weight in a distant band can pull a mark far out, and the centre too.", "Densities of states are of both spins, and are converged to about 5%, except beside narrow peaks and in dips. Those at the Fermi level are averaged over about 0.1 eV, so beside a steep edge they take in its tail.", "The rest of the states lies in shells that aren't named, such as most elements' outer s, or in no orbital, as between the atoms. Most metals' empty p shells aren't projected on, so their neighbours' counts and shares take in part of that weight.", "The empty d shells of Ba and Sr are projected on for the shares, and not for the counts.", "The d shells of Ba and Sr are wide enough to take in part of the neighbours' states, so their weight at the Fermi level can be too high.", "These states are calculated without spin–orbit coupling, which would split Ba 5p."], "caution": "The crystal's structure or ground state is in some doubt; see the notes after the results.", "structure": {"cell": {"a": 6.134, "c": 11.464}, "sites": [["Ba", "2d", "1/3", "2/3", 0.2113], ["Sr", "1a", 0, 0, 0], ["Sr", "2d", "1/3", "2/3", 0.5843], ["Mg", "2c", 0, 0, 0.3616], ["Mg", "2d", "1/3", "2/3", 0.9029]], "relaxed_in": "r²SCAN", "starting_structure": "a calculated one from the Alexandria database"}, "values": {"filled_shells": {"Ba 5p": {"electrons_per_atom": 6.0, "centre_eV": -14.23, "lower_mark_eV": -14.3, "upper_mark_eV": -14.2}}, "states_at_the_fermi_level_per_eV_per_atom": 0.97, "mean_states_per_eV_per_atom_in_ranges_from_the_fermi_level": {"−1.5 to 0 eV": 0.67, "−0.3 to 0 eV": 0.93, "0 to 0.3 eV": 0.92, "0 to 1.5 eV": 0.88}, "shares_at_the_fermi_level_percent": {"Sr 4d": 34, "Ba 5d": 29, "the rest": 37}, "states_at_the_fermi_level_per_eV_per_atom_of_its_element": {"Ba 5d": 1.27, "Sr 4d": 0.97}}, "ground_state": {"method": "r²SCAN", "program": "our DFT code", "energy_above_hull_meV_per_atom": 69, "magnetic_order": "ferromagnetic", "kind_of_order_is_decided_in_this_method": false}, "notes_on_the_results": {"notes": ["Within 1.5 eV of the Fermi level the density of states, per eV and atom and averaged over about 0.1 eV, is highest (1.06) at +0.65 eV. Within 1.5 eV of the Fermi level it is lowest (0.33) at −1.40 eV.", "The remaining notes are on the crystal's structure and ground state.", "The magnetic order is undecided, since a rougher run with opposed spins, which are slight within the atomic spheres, ended near or below parallel spins and wasn't followed up. DFT often gives a metal weak moments that the real one lacks, so this one's may not be real."]}, "run_times": {"this_property": ["Our DFT code, r²SCAN single point with density of states, 2 runs (9 atoms, 147 k-points, 1,014-point k-mesh for the density of states, spin-polarised): 43 to 45 s each on 16 vCPUs (AMD EPYC).", "Of these, the runs added for the analysis of the shells (methods run: r²SCAN) used 12 vCPU-minutes.", "Of these, the runs added for the analysis of the Fermi level (methods run: r²SCAN) used 11 vCPU-minutes.", "A calculation may also rest on runs that weren't added for it."]}}